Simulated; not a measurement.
{"formula": "GaAlO3", "space_group": "C2/m", "property": "point defect", "of": {"defect": "Ga vacancy"}, "method": {"name": "r²SCAN supercell at one k-point, searched from several starting structures in PBEsol, corrected for its size, and set against HSE06's band edges, with the energies of the states that are stable or nearly so from a larger supercell of 190 atoms", "program": "VASP 6.6.1, with our DFT code for the band edges and the permittivity, and pydefect 0.10.1 for the correction", "known_error": "This sort of defect wasn't checked systematically, but donors' levels deeper than 0.1 eV were 0.4 eV from measured ones on average, and anion vacancies' 0.6 eV, and localised holes were up to 0.8 eV too deep; formation energies were 0.5 eV off for Schottky and Frenkel pairs, nearly all in halides, and a like calculation of neutral oxygen vacancies was 0.8 eV off; those tests had no larger supercell."}, "notes": ["Charges from +3 to −3 were calculated, in a supercell of 100 atoms whose images lie 10.3 Å apart. There, at one mean-value k-point, away from Γ, VASP relaxed 62 defect structures with PBEsol, and then, with r²SCAN, the best at each charge that the defect held. A relaxation stops, often at its first step in the second functional, once it is predicted to gain under 4 meV more in the first or 8 meV in the second, and that gain is counted. One that runs out of steps may have up to 50 meV left. The size correction (after Kumagai and Oba) uses a static permittivity of 8.4 to 11.1 by axis.", "At a charge of −1 or above, the vacancy's holes can bond the anions around it in many ways. So further starting structures brought those anions together, or moved one towards the empty site. The most promising new structures, if any, were also relaxed in r²SCAN, and count where it finds them clearly lower. A still lower one isn't ruled out.", "The remaining notes are on the crystal's structure and ground state.", "The gap in r²SCAN is typically 20 to 30% too narrow, by our tests."], "caution": "Some of these results are doubtful; see the notes after them.", "structure": {"cell": {"a": 12.003, "b": 2.954, "c": 5.724, "beta": 104.26}, "sites": [["Ga", "4i", 0.0915, 0, 0.2969], ["Al", "4i", 0.3399, 0, 0.1816], ["O", "4i", 0.1651, 0, 0.6174], ["O", "4i", 0.1751, 0, 0.0611], ["O", "4i", 0.4988, 0, 0.2409]], "relaxed_in": "r²SCAN", "starting_structure": "an ordered model of a disordered alloy, made by putting other elements into a structure from the Materials Project or the Crystallography Open Database and relaxing it with the learned potential PET-OMat"}, "values": {"host_band_gap_eV": 5.14, "stable_charges": [2, 1, 0, -2, -3], "transition_levels": [{"charges": "+2/+1", "above_valence_band_eV": 1.05, "below_conduction_band_eV": 4.08}, {"charges": "+1/0", "above_valence_band_eV": 1.24, "below_conduction_band_eV": 3.9}, {"charges": "0/-2", "above_valence_band_eV": null, "below_conduction_band_eV": null}, {"charges": "-2/-3", "above_valence_band_eV": 2.53, "below_conduction_band_eV": 2.61, "kind": "hole localised at the defect"}], "formation_energy_with_fermi_level_at_valence_band_top_eV": {"+2": 3.73, "+1": 4.79, "0": 6.03, "-1": 7.9, "-2": 8.74, "-3": 11.27}, "formation_energy_with_fermi_level_in_mid_gap_eV": 3.56, "growth_for_these_energies": {"favours_the_defect": "most", "chemical_potentials_from_elements_at_0_K_eV": {"Ga": -3.57}, "in_equilibrium_with": ["O₂ gas at 1000 K and 1 bar", "solid Ga₂O₃ from the Materials Project"]}, "opposite_growth": {"chemical_potentials_from_elements_at_0_K_eV": {"Ga": -0.18}, "in_equilibrium_with": ["solid Ga₂O₃ from the Materials Project", "solid GaO from our own calculations"], "adds_to_formation_energy_eV": 3.39}, "unpaired_electrons": {"+2": 1, "+1": 2, "0": 3, "-2": 1, "-3": 0}, "capture_of_a_carrier": {"charge_before": -2, "captures": "electron", "zero_phonon_line_eV": 2.61, "relaxation_energy_eV": 1.26, "mean_phonon_energy_meV": 75, "huang_rhys_factor": 16.8, "classical_barrier_to_nonradiative_capture_eV": 0.37, "emission_peak_if_radiative_eV": 1.36, "emission_width_at_300_K_eV": 0.76}}, "ground_state": {"method": "r²SCAN", "program": "our DFT code", "energy_above_hull_meV_per_atom": 2, "magnetic_order": "none"}, "notes_on_the_results": {"notes": ["Aligned by the mean electrostatic potential, HSE06's valence-band top lies 0.88 eV below r²SCAN's, and its conduction-band bottom 0.28 eV above r²SCAN's, whose gap is 3.97 eV with the supercell's settings. Unless it is said below, a deep level stays put while those edges move, so its depth changes by that edge's shift.", "With r²SCAN, VASP also relaxed the states that are stable or nearly so in a larger supercell, of 190 atoms whose images lie 13.1 Å apart, and corrected them likewise. That changed their energies by −0.05 eV at +2, −0.09 eV at +1, 0.00 eV at 0, 0.00 eV at −1, +0.13 eV at −2 with the hole trapped and +0.18 eV at −3. The results include those changes, while the structures, the relaxation that follows a capture and any other state's energy are the first cell's. Counting from the valence-band top, the first cell alone gave (+2/+1) at 1.09 eV; (+1/0) at 1.16 eV; (0/−2) unsettled at 1.29 eV; (−2/−3) at 2.47 eV. A still larger cell might move the formation energy by up to as much again, either way.", "The level (0/−2) isn't settled, since if the localised hole comes out too deep, it comes out too near the valence band. The crossing (0/−3) doesn't depend on that, and lies 1.75 eV above the valence-band top. At the level (−2/−3) the hole is localised on a single O (one with 3 Al neighbours). Its energy is taken from the orbital that it empties, in the distorted cell with that orbital filled, since r²SCAN would spread it out, and moves with the valence-band top from r²SCAN to HSE06.", "At a charge of −3, one Ga atom nearby moves 1.8 Å, to lie between two empty sites, and then has 6 O at 1.96 to 1.98 Å. At a charge of 0, with three unpaired electrons and 76% of the atoms' spin on three O, its 4 nearest O (at first 1.83 to 1.87 Å away) move about 0.05 Å outwards. At a charge of +1, with two unpaired electrons and 61% of the atoms' spin on two O, one O atom nearby moves 1.4 Å towards the site, and then has 1 O at 1.38 Å. At a charge of +2, with one unpaired electron and 68% of the atoms' spin on two O, one O atom nearby moves 1.9 Å, into the empty site, and then has 2 O at 1.43 Å. At a charge of −2 the defect has the localised hole. 78% of its orbital is on one O. The O's 3 bonds to Al, of 1.81 to 1.85 Å, lengthen by 0.10 Å.", "These energies put the crystal 2 meV per atom above its competing phases of other formulas, which is within the functional's error, so it is taken as level with them, which narrows the chemical potentials' range or fixes them.", "At a charge of −2 the defect can capture an electron from the conduction-band bottom, which frees 2.61 eV. The atoms then move, by 1.5 amu^½ Å in mass-weighted distance, and give 1.26 eV to phonons, so the emission peaks at 1.36 eV. Of that relaxation, 0.38 eV is the correction for the cell's size, mostly for the ions' polarisation beyond it. The motion and its forces are only those within the cell. By the forces that set off that motion, the phonons' mean energy is 75 meV, and so the Huang–Rhys factor is 17. That makes the band 0.72 eV wide at half its height in the cold, and 0.76 eV at 300 K. The two states' parabolas cross 0.37 eV up, which is the classical barrier to capture without light. Any error in HSE06's gap passes into these energies. Stiff modes rule the phonons' mean energy, so the Huang–Rhys factor is a lower bound. In our tests in GaN, this method's emission peaks were 0.15 to 0.9 eV too low.", "By this method a hole also traps itself in the perfect crystal, by 0.63 eV, so no more than the rest of its depth binds it to the defect.", "These numbers aren't settled, and are only for information. Counted from the valence-band top, the runs put the level (0/−2) at 1.36 eV.", "O₂ is taken as no richer than at 1000 K and 1 bar, and all else is at 0 K. With the Fermi level less than 1.38 eV below the conduction-band bottom its energy is below zero, so it would form until it had pushed the Fermi level back.", "The size correction reaches 2.3 eV in the first supercell, so the energy at a charge of −3 is less sure. The charge +1 is stable by only 0.09 eV, which is within this method's error, so it may not be stable at all. Each charge's spin was chosen at a k-point that splits degenerate levels, and in PBEsol unless another came close there, so a higher one may be the true one. Only the nearest neighbours are listed, so longer bonds may be left out. HSE06 often makes so wide a gap too narrow, by a few tenths of an eV or, in the widest, by over 2 eV, so levels may lie further from one edge or both than is given, and one just inside the true gap may be missed. The edges' error also passes into the formation energies of charged states, and of those with a shallow or localised carrier."]}, "run_times": {"this_property": ["Our DFT code, r²SCAN single point (10 atoms, 96 k-points): 6 s on 4 vCPUs (AMD EPYC).", "Our DFT code, HSE06 single point with band energies (10 atoms, 80 k-points, bands at 3 k-points): 32 s on 16 vCPUs (AMD EPYC).", "Our DFT code, r²SCAN single point with band energies (10 atoms, 200 k-points, bands at 4 k-points): 9 s on 4 vCPUs (AMD EPYC).", "Our DFT code, r²SCAN DFPT Γ-point phonons, permittivity and Born charges with their ground state (10 atoms, 96 k-points, further k-points of its own for the field's response): 14 s on 16 vCPUs (AMD EPYC).", "pydefect, finite-size charge corrections, 82 runs: 2 to 4 s each on 4 vCPUs, summing to 3.6 min.", "Its runs, timed or not, include those on the perfect crystal, and any on an element, but not those behind its hull of competing phases."]}}